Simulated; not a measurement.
{"formula": "Co2NiPt6", "space_group": "Fmmm", "property": "magnetic moments under pressure", "method": {"name": "r²SCAN, from cells of slightly less and more volume with the shape and atoms relaxed, at 0 K", "program": "dft", "known_error": "In our tests of r²SCAN on three strongly magnetic metals, the net moment's fall with pressure was within 12% of the measured one in two of them, but three times too small in YFe₂, and in 29 crystals whose d ln m/d ln V was 1 or more, another meta-GGA found no magnetic order in half, and typically differed by a factor of two in the rest."}, "notes": ["The values leave out spin–orbit coupling.", "The remaining notes are on the crystal's structure and ground state.", "r²SCAN can give a metal moments that are too large, or that the real one lacks, and can choose the wrong order."], "values": {"log_moment_slope_with_log_volume": 0.38, "hydrostatic_bulk_modulus_GPa": 242}, "structure": {"cell": {"a": 3.845, "b": 11.311, "c": 11.554}, "sites": [["Co", "8i", 0, 0, 0.3293], ["Ni", "4a", 0, 0, 0], ["Pt", "8h", 0, 0.3435, 0], ["Pt", "16m", 0, 0.1572, 0.1664]], "relaxed_in": "r²SCAN", "starting_structure": "a calculated one from the Alexandria database"}, "ground_state": {"method": "r²SCAN", "program": "dft", "energy_above_hull_meV_per_atom": 0, "magnetic_order": "ferromagnetic"}, "notes_on_the_results": {"notes": ["With 2% less and more volume (steps of 0.02 in ln V), and the shape and atoms relaxed, in the same magnetic order, the pressure changes by +5.10 and −4.57 GPa, which is a bulk modulus of 242 GPa. Each 1% of volume changes a by 0.29%, b by 0.41% and c by 0.30%.", "The integral of the spin density's size, which is 0.90 μB per atom, changes by −0.76% when squeezed and by +0.74% when stretched, so d ln m/d ln V is 0.38. The net moment changes by −0.048 and +0.050 μB per formula unit."]}, "run_times": {"this_property": ["r²SCAN relaxation in a fixed cell, 6 runs (9 atoms, 648 k-points, spin-polarised): from 22 s (1 step) to 36 s (3 steps) on 16 vCPUs (AMD EPYC), summing to 2.7 min."]}}